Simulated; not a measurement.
{"formula": "Ba2Ho(BO3)2Cl", "space_group": "P2_1/m", "property": "point defect", "of": {"defect": "K on Ba's site", "site": ["Ba", "2e", 0.3433, 0.25, 0.5757]}, "method": {"name": "r²SCAN supercell at one k-point, searched from several starting structures in PBEsol, corrected for its size, and set against HSE06's band edges", "program": "VASP 6.6.1, with our DFT code for the band edges and the permittivity, and pydefect 0.10.1 for the correction", "known_error": "Twenty-four acceptors' levels were 0.26 eV from measured ones on average, and mostly too deep; formation energies were 0.5 eV off for Schottky and Frenkel pairs, nearly all in halides, and a like calculation of neutral oxygen vacancies was 0.8 eV off."}, "notes": ["Charges from +1 to −1 were calculated, in a supercell of 96 atoms whose images lie 12.4 Å apart. There, at one mean-value k-point, away from Γ, VASP relaxed nine defect structures with PBEsol, and then, with r²SCAN, the best at each charge that the defect held. A relaxation stops, often at its first step in the second functional, once it is predicted to gain under 4 meV more in the first or 8 meV in the second, and that gain is counted. One that runs out of steps may have up to 50 meV left. The size correction (after Kumagai and Oba) uses a static permittivity of 9.4 to 12.7 by axis. Of two sites it is on the one that is lowest at a charge of −1, by 0.23 eV in PBEsol. Its other charges were started only there, and on another site its levels may differ.", "Only the nearest neighbours are listed, so longer bonds may be left out.", "The remaining notes are on the crystal's structure and ground state.", "Ho is calculated as trivalent, with its 4f electrons held in the core, so their moment and levels are left out. Its PAW file is pslibrary's, regenerated with an added f projector that was set by agreement with VASP.", "The gap in r²SCAN is usually too narrow, but the 4f levels that are left out, above all Pr's and Tb's, can really lie inside a wide gap, and make the real one narrower still."], "caution": "Some of these results are doubtful; see the notes after them.", "structure": {"cell": {"a": 6.412, "b": 5.297, "c": 11.283, "beta": 96.17}, "sites": [["Ba", "2e", 0.0915, 0.25, 0.205], ["Ba", "2e", 0.3433, 0.25, 0.5757], ["Ho", "2e", 0.3484, 0.25, 0.9138], ["B", "2e", 0.6232, 0.25, 0.2733], ["B", "2e", 0.7898, 0.25, 0.9278], ["O", "2e", 0.4761, 0.25, 0.3531], ["O", "2e", 0.9938, 0.25, 0.9075], ["O", "4f", 0.2921, 0.5272, 0.764], ["O", "4f", 0.3255, 0.5303, 0.0649], ["Cl", "2e", 0.8513, 0.25, 0.5869]], "relaxed_in": "r²SCAN", "starting_structure": "a measured one from the Crystallography Open Database"}, "values": {"stable_charges": null, "transition_levels": null, "formation_energy_with_fermi_level_at_valence_band_top_eV": null, "formation_energy_with_fermi_level_in_mid_gap_eV": null}, "ground_state": {"method": "r²SCAN", "program": "our DFT code", "energy_above_hull_meV_per_atom": 0, "magnetic_order_without_4f_moments": "none"}, "notes_on_the_results": {"notes": ["The band edges are HSE06's, by our DFT code, 5.8 eV apart. Aligned by the mean electrostatic potential, HSE06's valence-band top lies 0.81 eV below r²SCAN's, and its conduction-band bottom 0.29 eV above r²SCAN's, whose gap is 4.72 eV with the supercell's settings. The 4f electrons of Ho are held in the core, so any band edge, level or trapping that they would bring is left out. Unless it is said below, a deep level stays put while those edges move, so its depth changes by that edge's shift.", "The defect's levels aren't settled, since at a charge of +1 and 0 a run didn't finish or didn't settle.", "The study goes on without counting those runs of the defect, so none of the numbers below is settled. As the Fermi level rises through the gap, the defect's charge goes from 0 to −1. (0/−1) lies 1.37 eV above the valence-band top and 4.44 eV below the conduction-band bottom: its hole traps itself on a single O (one with 1 B, 3 Ba and 1 K neighbours). That comes from the closed shell's own orbital, counted from the band edge, which avoids the self-interaction that spreads such a carrier. This level moves with that edge, so HSE06's shift is no part of its depth. A missing state could only deepen the acceptor level.", "At a charge of −1, it has 5 O at 2.68 to 3.14 Å, 4 Cl at 3.14 to 3.42 Å and 2 B at 3.20 Å, where Ba had 5 O at 2.63 to 2.97 Å, 2 B at 3.14 Å and 4 Cl at 3.17 to 3.38 Å. At a charge of 0 the defect has the trapped hole. 63% of its orbital is on one O, with 30% in all on two more O nearby. The first O's bond to B, of 1.37 Å, hardly changes, its 3 bonds to Ba, of 2.71 to 2.87 Å, lengthen by between 0.07 and 0.41 Å, and its bond to K, of 3.14 Å, lengthens by 0.05 Å. The O moves 0.24 Å relative to those neighbours.", "Formation energy, not settled: −0.53 eV with the Fermi level in mid-gap (1.01 eV at the valence-band top and −3.44 eV at the conduction-band bottom), under the conditions of growth that favour the defect most, with chemical potentials, counted from the elements at 0 K, of −2.71 eV for K and −5.63 eV for Ba, in equilibrium with O₂ gas at 1000 K and 1 bar, solid HoBO₃ from the Materials Project, solid Ba₃Ho(BO₃)₃ from the Materials Project, solid KCl from the Materials Project and solid Ba₂B₅O₉Cl from the Materials Project. Where the energy is below zero, the defect would form until it had moved the Fermi level.", "At a charge of 0 the defect can capture an electron from the conduction-band bottom, which frees 4.44 eV. Its luminescence isn't settled, since its levels aren't, so these numbers are only for information. The atoms then move, by 4.7 amu^½ Å in mass-weighted distance, and give 1.20 eV to phonons, so the emission peaks at 3.25 eV. Of that relaxation, 0.37 eV is the correction for the cell's size, mostly for the ions' polarisation beyond it. The motion and its forces are only those within the cell. By the forces that set off that motion, the phonons' mean energy is 70 meV, and so the Huang–Rhys factor is 17. That makes the band 0.68 eV wide at half its height in the cold, and 0.73 eV at 300 K. The two states' parabolas cross 2.2 eV up, which is the classical barrier to capture without light. Any error in HSE06's gap passes into these energies.", "At a charge of +1 and 0 at least one starting structure didn't settle, or rearranged the whole cell, and is left out."]}, "run_times": {"this_property": ["Our DFT code, r²SCAN single point (24 atoms, 24 k-points): 29 s on 4 vCPUs (Intel Xeon).", "Our DFT code, HSE06 single point with band energies (24 atoms, 18 k-points, bands at 1 k-point): 70 s on 16 vCPUs (AMD EPYC).", "Our DFT code, r²SCAN single point with band energies (24 atoms, 64 k-points, bands at 4 k-points): 10 s on 16 vCPUs (AMD EPYC).", "Our DFT code, r²SCAN DFPT Γ-point phonons, permittivity and Born charges with their ground state (24 atoms, 24 k-points): 9.2 min on 16 vCPUs (AMD EPYC).", "pydefect, finite-size charge corrections, 18 runs: 2 to 4 s each on 4 vCPUs, summing to 42 s.", "Its runs, timed or not, include those on the perfect crystal, and any on an element, but not those behind its hull of competing phases."]}}